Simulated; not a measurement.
{"material": "amorphous Ta₆₃Al₂₄La₁₃ oxide", "family": "amorphous high-κ oxides", "design": {"base": "Ta", "second": "La", "second_percent": 13, "third": "Al", "third_percent": 24, "fourth": null, "fourth_percent": 0, "nitrogen": 0}, "nominal_atomic_percent": {"Al": 7.67, "La": 4.15, "O": 68.05, "Ta": 20.13}, "method": "One cell of this glass, which learned potentials quenched from the melt and DFT then relaxed. One cell's values scatter about the glass's. Springs kept the hot anions from pairing. So fast a quench leaves more disorder than a real glass has, and the composition may really crystallise or unmix. VASP then calculated the cells in r²SCAN+rVV10 at one k-point, without spin. A cell counts as relaxed if no force is over 0.15 eV/Å. A learned potential proposes how the ions follow a strain or a field, and directions in which it slides are pinned. That can leave one cell's modulus a fifth too high. The moduli are Voigt's averages, an upper bound. Neighbours are counted within 1.32 times the cation's usual distance to its three nearest anions, and their means are over the cations. The mean bond length averages each kind of bond's median. The formation energy is from the elements' crystals and molecules, whose runs had their own cutoff and k-meshes, with no correction. The electrons' responses are plain r²SCAN's. The spectrum is of independent electrons on a finer mesh, with the empty bands raised by HSE06's shift. Tauc's line is fitted where α is 30,000 to 200,000 per cm, and no gap is given where it ends well below the cells' lowest transitions. The index is at 633 nm, from ε∞ in a finite field, with that spectrum's dispersion.", "check_against_measurements": {"summary": "Against measurements on dense films and bulk glasses of oxides and oxynitrides, this method's mean error, and its root-mean-square error in a change, were: density 1% low and 5% (45 cases); Young's modulus 18% low and 21% (29 cases); index 1% high and 3% (34 cases); dielectric constant κ 3% low and 37% (76 cases); Tauc gap 13% low and 23% (31 cases, and 1 with no value). Over amorphous materials of all sorts, they were 1% high and 2% for 50 bond lengths, and 1% high and 13% for 53 coordination numbers. No formation energy or thermal conductivity was compared.", "properties": {"density": {"bar": "met", "least_change_taken_as_resolved": "12%"}, "Young's modulus": {"bar": "missed, with an error in a change of 21% (23% among films), against a bar of 11% and 64% for predicting no change", "least_change_taken_as_resolved": "26%"}, "refractive index": {"bar": "missed, with an error in a change of 4.1% among films, against a bar of 3.5% and 19% for predicting no change", "least_change_taken_as_resolved": "7%"}, "dielectric constant κ": {"bar": "missed, with an error in a change of 37% (45% among films), against a bar of 15% and 90% for predicting no change", "least_change_taken_as_resolved": "57%"}, "Tauc gap": {"bar": "missed, with an error in a change of 23%, against a bar of 9% and 39% for predicting no change", "least_change_taken_as_resolved": "26%"}, "mean bond length": {"bar": "missed, with an error in a change of 2.7% among films, against a bar of 2% and 22% for predicting no change", "least_change_taken_as_resolved": "4%"}, "mean coordination number": {"bar": "missed, with an error in a change of 13% (15% among films), against a bar of 10% and 69% for predicting no change", "least_change_taken_as_resolved": "17%"}}}, "atoms_in_the_cell": {"Al": 8, "La": 4, "O": 68, "Ta": 20}, "density_g_per_cm3": 7.207, "youngs_modulus_gpa": 127.14, "mean_coordination": 5.906, "mean_bond_length_angstrom": 2.058, "formation_energy_ev_per_atom": -3.195, "static_dielectric_constant": 21.271, "refractive_index": 2.08, "tauc_gap_ev": 4.637, "bulk_modulus_gpa": 107.62, "shear_modulus_gpa": 48.783, "electronic_dielectric_constant": 4.17, "hse06_gap_between_levels_at_gamma_ev": 4.561, "failures": [], "structure_from_the_learned_potential": {"cubic_cell_side_angstrom": 10.862, "positions_angstrom": {"Al": [[6.593, 5.707, 8.384], [4.155, 1.997, 8.904], [8.206, 8.018, 0.317], [7.735, 8.887, 4.973], [10.258, 7.113, 5.147], [5.764, 3.417, 5.556], [5.462, 8.701, 1.591], [3.159, 8.914, 0.266]], "La": [[1.249, 3.354, 0.947], [0.284, 10.141, 5.767], [2.186, 3.308, 4.826], [7.371, 5.506, 2.609]], "O": [[9.194, 2.73, 7.91], [0.097, 5.63, 1.026], [10.039, 6.709, 3.415], [4.796, 0.022, 5.329], [0.578, 9.454, 2.656], [7.045, 3.202, 6.821], [5.947, 2.176, 4.375], [0.496, 9.078, 8.164], [1.734, 3.667, 7.223], [4.297, 6.746, 3.799], [4.937, 9.843, 0.308], [4.986, 5.855, 7.418], [9.79, 0.94, 4.678], [8.333, 4.997, 8.691], [5.839, 4.99, 4.715], [9.914, 5.916, 6.367], [10.396, 6.802, 9.524], [1.005, 7.735, 5.457], [4.318, 7.963, 5.975], [3.717, 3.727, 9.046], [1.174, 1.897, 9.557], [9.781, 8.5, 1.097], [3.151, 5.132, 0.379], [2.664, 9.354, 4.2], [8.95, 0.462, 1.179], [0.414, 10.472, 10.314], [8.064, 9.244, 9.919], [9.233, 3.476, 0.317], [6.922, 8.459, 6.502], [7.403, 10.454, 4.309], [2.511, 9.916, 7.015], [5.24, 9.686, 8.316], [8.435, 2.611, 2.701], [7.898, 10.79, 7.564], [1.908, 7.049, 2.945], [5.191, 5.217, 1.8], [1.512, 7.86, 0.328], [4.028, 7.691, 1.195], [0.424, 0.837, 7.524], [7.038, 7.368, 4.261], [10.441, 3.316, 5.96], [5.25, 9.561, 3.053], [0.16, 4.187, 9.356], [3.862, 0.902, 2.826], [5.545, 1.369, 7.876], [8.413, 4.195, 4.753], [2.239, 6.36, 8.419], [7.704, 1.607, 9.887], [2.726, 10.343, 1.204], [1.7, 0.994, 4.526], [2.646, 9.115, 9.455], [5.859, 4.921, 9.779], [9.4, 8.627, 5.297], [6.195, 1.0, 1.713], [0.772, 0.992, 1.902], [5.241, 2.128, 10.371], [2.71, 5.72, 5.775], [3.438, 2.608, 0.988], [0.277, 3.266, 3.244], [8.407, 6.215, 0.42], [3.092, 1.272, 7.629], [4.153, 3.556, 6.276], [6.955, 7.891, 1.505], [3.334, 0.678, 9.909], [7.271, 5.835, 6.659], [6.735, 7.334, 8.962], [6.622, 3.562, 1.033], [2.612, 4.469, 2.886]], "Ta": [[7.868, 2.17, 0.938], [2.827, 7.513, 4.873], [4.209, 10.664, 7.018], [9.671, 2.672, 4.179], [5.813, 6.687, 5.553], [6.992, 9.051, 8.359], [3.303, 4.935, 7.512], [3.466, 5.95, 2.11], [5.858, 0.396, 3.664], [0.333, 2.745, 8.069], [9.519, 5.151, 10.172], [8.802, 4.449, 6.612], [1.165, 7.697, 9.214], [0.256, 7.249, 1.94], [7.473, 1.642, 8.07], [2.171, 10.778, 3.068], [4.338, 0.828, 0.823], [10.566, 10.454, 1.155], [4.834, 4.019, 0.133], [1.696, 10.86, 8.846]]}}, "structure_relaxed_by_dft": {"cubic_cell_side_angstrom": 10.807, "positions_angstrom": {"Al": [[6.63, 5.788, 8.421], [4.164, 1.972, 8.785], [8.026, 7.832, 0.112], [7.674, 8.866, 5.023], [10.185, 7.068, 5.131], [5.772, 3.428, 5.517], [5.422, 8.624, 1.571], [3.112, 8.848, 0.243]], "La": [[1.231, 3.305, 0.94], [0.288, 10.096, 5.714], [2.26, 3.238, 4.824], [7.32, 5.498, 2.644]], "O": [[9.189, 2.708, 7.865], [0.11, 5.565, 1.001], [9.945, 6.643, 3.41], [4.712, 0.058, 5.286], [0.508, 9.334, 2.563], [7.036, 3.154, 6.766], [5.85, 2.218, 4.298], [0.432, 9.027, 8.076], [1.794, 3.71, 7.181], [4.283, 6.756, 3.776], [4.907, 9.756, 0.284], [4.993, 6.025, 7.488], [9.675, 0.958, 4.724], [8.283, 4.902, 8.685], [5.809, 5.008, 4.716], [9.879, 5.913, 6.396], [10.248, 6.784, 9.487], [0.994, 7.662, 5.428], [4.301, 8.084, 5.921], [3.75, 3.706, 8.999], [1.227, 1.891, 9.49], [9.639, 8.36, 1.009], [3.103, 5.104, 0.374], [2.561, 9.342, 4.146], [8.802, 0.412, 1.226], [0.346, 10.415, 10.197], [7.971, 9.4, 10.007], [9.296, 3.356, 0.318], [6.886, 8.378, 6.556], [7.312, 10.439, 4.391], [2.473, 9.851, 6.995], [5.26, 9.551, 8.346], [8.387, 2.649, 2.712], [7.962, 10.694, 7.528], [1.869, 6.996, 2.931], [5.144, 5.137, 1.813], [1.457, 7.823, 0.317], [3.971, 7.639, 1.191], [0.44, 0.855, 7.454], [6.986, 7.38, 4.278], [10.445, 3.329, 5.954], [5.24, 9.505, 3.021], [0.208, 4.186, 9.292], [3.81, 0.875, 2.776], [5.561, 1.268, 7.81], [8.393, 4.202, 4.757], [2.197, 6.318, 8.4], [7.668, 1.636, 9.812], [2.682, 10.313, 1.118], [1.637, 1.009, 4.438], [2.593, 9.046, 9.382], [5.81, 5.02, 9.771], [9.344, 8.588, 5.288], [6.152, 1.001, 1.693], [0.664, 0.911, 1.839], [5.226, 2.102, 10.273], [2.824, 5.755, 5.77], [3.428, 2.58, 0.948], [0.312, 3.227, 3.233], [8.35, 6.047, 0.486], [3.109, 1.246, 7.506], [4.216, 3.588, 6.321], [6.868, 7.746, 1.424], [3.363, 0.63, 9.769], [7.233, 5.801, 6.673], [7.118, 7.322, 9.152], [6.603, 3.537, 0.972], [2.608, 4.423, 2.909]], "Ta": [[7.862, 2.158, 0.948], [2.805, 7.534, 4.814], [4.221, 10.511, 6.984], [9.642, 2.687, 4.187], [5.751, 6.707, 5.57], [7.058, 9.105, 8.386], [3.344, 4.976, 7.495], [3.433, 5.902, 2.101], [5.796, 0.411, 3.64], [0.386, 2.761, 8.001], [9.506, 5.087, 10.158], [8.767, 4.448, 6.633], [1.098, 7.655, 9.149], [0.202, 7.209, 1.921], [7.486, 1.63, 7.999], [2.082, 10.745, 2.959], [4.34, 0.799, 0.764], [10.379, 10.297, 1.07], [4.81, 3.995, 0.109], [1.688, 10.803, 8.775]]}}, "run_times": ["melt and quench on the learned potential PET-MAD-S 1.6 (with VASP's single points, to correct its pressure), 6 runs (100 to 101 atoms): 6,589 to 14,113 s each on 4 vCPUs (AMD EPYC).", "r²SCAN+rVV10 relaxation in VASP, 6 runs (100 to 101 atoms): 938 to 3,198 s each on 16 vCPUs (AMD EPYC).", "r²SCAN response to a field in VASP, 4 runs (100 atoms): 2,029 to 2,848 s each on 16 vCPUs (AMD EPYC, Intel Xeon).", "r²SCAN+rVV10 force constants in VASP, 4 runs (100 atoms): 580 to 1,584 s each on 16 vCPUs (AMD EPYC, Intel Xeon).", "r²SCAN+rVV10 elastic constants in VASP, 6 runs (100 to 101 atoms): 1,029 to 2,709 s each on 16 vCPUs (AMD EPYC).", "HSE06 levels in VASP, 4 runs (100 atoms): 251 to 510 s each on 16 vCPUs (AMD EPYC, Intel Xeon).", "r²SCAN optical spectrum in VASP, 4 runs (100 atoms): 699 to 1,396 s each on 16 vCPUs (AMD EPYC, Intel Xeon)."]}